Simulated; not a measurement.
{"material": "amorphous Ga₀.₉La₀.₁O₁.₀₉N₀.₂₇ on 4H-SiC", "family": "amorphous insulators on GaN and silicon carbide", "design": {"channel": "4H-SiC", "host": "Ga", "guest": "La", "share": 0.1, "nitrogen": 0.2}, "what": "one cell of amorphous Ga₀.₉La₀.₁O₁.₀₉N₀.₂₇", "formula": "Ga47La5N14O57", "method": "Quenched from the melt with the learned potential PET-MAD, which also gave the vibrations, and relaxed with its cell in r²SCAN (our DFT code). The gap with vibrations is from one snapshot, so its difference from the gap at rest is noisy. A gap is at Γ. It passes over one filled level for every 20 anions, and up to as many empty ones that are spread over fewer than ten atoms. The optical permittivity is from r²SCAN in VASP.", "check_against_measurements": {"summary": "Barriers for holes were compared with 18 photoemission values from three groups, mostly of simple oxides on GaN. A change of insulator within one group's values was 0.63 eV off, against 1.03 eV for predicting no change, but among the metal oxides alone it was hardly better than predicting no change. Barriers for electrons failed the same check (1.6 eV off, no better than no change), and oxynitrides, the interface's own dipole and the other properties are unchecked.", "properties": {"barrier for holes": {"bar": "missed, with an error in a change of 0.63 eV, where 0.5 was allowed and predicting no change gives 1.03", "least_change_taken_as_resolved": "0.65 eV"}}, "failed": {"barrier for electrons": "an error in a change of 1.63 eV, against a bar of 0.50 and 1.60 for predicting no change"}}, "known_limit": "Against 12 measured cases on GaN and SiC, ten of this method's conduction edges were within about 0.8 eV, as often high as low. MgO's was about 3 eV too low, and that of an oxide of Al and Ti 1.5 eV too high. So a change in the barrier for electrons between insulators was no better than predicting none.", "caveats": ["By our own rule, a cell is partly crystallised if its cations' strongest Bragg peak is over half a perfect crystal's. Glassy ones have 0.15 to 0.4 of it, and some lie between.", "The hybrid's gaps of these glasses can miss those of real films by about 2 eV either way. Silica's is 9.9 eV against a measured 8.9 (Afanas'ev and Stesmans, 2000), and MgO's barriers on GaN are 2.3 eV for holes and 0.1 for electrons, against a measured 1.2 and 2.8 (Supardan and colleagues, 2019)."], "quench_ps": 14.7, "partly_crystallised": false, "density_g_cm3": 5.11, "optical_permittivity_zz": 3.867, "gap_ev": {"r2scan": 2.472, "hse06": 3.469, "dielectric_dependent_pbe0": 4.284, "dielectric_dependent_pbe0_with_vibrations": 4.123}, "cations": {"Ga": {"anions_around": 4.17, "median_bond_angstrom": 1.894}, "La": {"anions_around": 7.0, "median_bond_angstrom": 2.546}}, "largest_force_left_ev_angstrom": 0.043, "structure_from_learned_potential": {"lattice_angstrom": [[11.797, 0.0, 0.0], [0.0, 11.797, 0.0], [0.0, 0.0, 11.797]], "sites_fractional": [["Ga", 0.2852, 0.9455, 0.4143], ["O", 0.7263, 0.0726, 0.9105], ["O", 0.6577, 0.511, 0.247], ["O", 0.7876, 0.1265, 0.43], ["Ga", 0.1023, 0.7289, 0.9043], ["Ga", 0.0123, 0.835, 0.4816], ["O", 0.5278, 0.9248, 0.0973], ["Ga", 0.3267, 0.1992, 0.3193], ["Ga", 0.4144, 0.9265, 0.7167], ["Ga", 0.6598, 0.2038, 0.8461], ["Ga", 0.8632, 0.2812, 0.7101], ["O", 0.3107, 0.3225, 0.4122], ["O", 0.307, 0.0958, 0.4314], ["O", 0.7043, 0.7398, 0.348], ["La", 0.6475, 0.7972, 0.1804], ["Ga", 0.7166, 0.5588, 0.1026], ["Ga", 0.4518, 0.5494, 0.0195], ["O", 0.1799, 0.4687, 0.0919], ["Ga", 0.0244, 0.5082, 0.057], ["Ga", 0.8237, 0.5569, 0.5614], ["N", 0.7522, 0.3359, 0.8179], ["Ga", 0.0789, 0.5734, 0.5331], ["O", 0.5976, 0.2133, 0.7009], ["O", 0.9761, 0.348, 0.046], ["O", 0.1516, 0.5924, 0.8176], ["O", 0.8143, 0.1256, 0.6798], ["O", 0.9027, 0.1513, 0.0357], ["La", 0.3013, 0.4876, 0.7273], ["O", 0.1454, 0.9198, 0.4776], ["O", 0.3326, 0.0245, 0.0812], ["La", 0.3912, 0.8665, 0.9693], ["O", 0.4916, 0.402, 0.6331], ["O", 0.8423, 0.5029, 0.413], ["Ga", 0.924, 0.1946, 0.3961], ["O", 0.6394, 0.8456, 0.5634], ["O", 0.8412, 0.7194, 0.5651], ["O", 0.9727, 0.1068, 0.2705], ["N", 0.3871, 0.8201, 0.4554], ["O", 0.5517, 0.2382, 0.9489], ["Ga", 0.0826, 0.966, 0.9316], ["Ga", 0.7075, 0.1681, 0.5676], ["N", 0.9645, 0.5258, 0.632], ["N", 0.4222, 0.4593, 0.1586], ["Ga", 0.0066, 0.1877, 0.9091], ["Ga", 0.6477, 0.377, 0.6756], ["Ga", 0.2575, 0.117, 0.8204], ["La", 0.4107, 0.2007, 0.5877], ["Ga", 0.5228, 0.9158, 0.4768], ["Ga", 0.0703, 0.6875, 0.2736], ["Ga", 0.7602, 0.8096, 0.465], ["O", 0.4597, 0.0021, 0.5939], ["O", 0.6951, 0.1413, 0.1784], ["O", 0.7422, 0.6809, 0.7768], ["N", 0.2362, 0.6005, 0.5504], ["O", 0.7715, 0.319, 0.583], ["Ga", 0.3595, 0.7609, 0.3054], ["O", 0.2044, 0.3331, 0.6211], ["O", 0.5882, 0.6172, 0.0352], ["Ga", 0.9085, 0.8057, 0.0998], ["Ga", 0.289, 0.3725, 0.1409], ["O", 0.6364, 0.3001, 0.3303], ["N", 0.8159, 0.9299, 0.1504], ["O", 0.1899, 0.8583, 0.8876], ["O", 0.0038, 0.8222, 0.2302], ["Ga", 0.9757, 0.4577, 0.3283], ["Ga", 0.8369, 0.3911, 0.944], ["O", 0.3361, 0.2533, 0.7868], ["Ga", 0.6445, 0.1309, 0.339], ["Ga", 0.5015, 0.5461, 0.2691], ["N", 0.1133, 0.4658, 0.407], ["O", 0.7854, 0.8885, 0.7406], ["O", 0.5198, 0.8392, 0.7932], ["O", 0.437, 0.5394, 0.4136], ["Ga", 0.913, 0.96, 0.2726], ["O", 0.0976, 0.661, 0.0471], ["Ga", 0.892, 0.7801, 0.7016], ["O", 0.5694, 0.9749, 0.3354], ["Ga", 0.1576, 0.9379, 0.6419], ["Ga", 0.2477, 0.148, 0.0719], ["N", 0.2346, 0.6562, 0.272], ["Ga", 0.2645, 0.5459, 0.3991], ["Ga", 0.4214, 0.3051, 0.9026], ["O", 0.0201, 0.8544, 0.6392], ["O", 0.2208, 0.2372, 0.2054], ["Ga", 0.4439, 0.0046, 0.2006], ["O", 0.671, 0.5223, 0.592], ["Ga", 0.6501, 0.7985, 0.723], ["Ga", 0.1628, 0.3301, 0.4699], ["O", 0.0324, 0.6911, 0.4282], ["Ga", 0.8272, 0.0234, 0.7965], ["N", 0.9239, 0.5208, 0.9193], ["Ga", 0.931, 0.2417, 0.1598], ["O", 0.2838, 0.8431, 0.6747], ["O", 0.7405, 0.4087, 0.0652], ["O", 0.4781, 0.6966, 0.2345], ["O", 0.4245, 0.4608, 0.8915], ["Ga", 0.0057, 0.5409, 0.7817], ["O", 0.5777, 0.1501, 0.4845], ["O", 0.9949, 0.8513, 0.9822], ["Ga", 0.5154, 0.5389, 0.5551], ["O", 0.3377, 0.2725, 0.0295], ["O", 0.9728, 0.0391, 0.8411], ["O", 0.4567, 0.1584, 0.2424], ["N", 0.1888, 0.0863, 0.68], ["Ga", 0.3324, 0.7265, 0.576], ["O", 0.9886, 0.5611, 0.2104], ["O", 0.3249, 0.9111, 0.2631], ["N", 0.804, 0.6895, 0.0607], ["Ga", 0.0986, 0.2162, 0.6606], ["O", 0.3771, 0.0184, 0.8362], ["O", 0.3442, 0.6658, 0.013], ["Ga", 0.2371, 0.6164, 0.1122], ["O", 0.4432, 0.6389, 0.6489], ["La", 0.5747, 0.3, 0.1394], ["O", 0.0402, 0.227, 0.5006], ["Ga", 0.7729, 0.0584, 0.0689], ["O", 0.8862, 0.9062, 0.4222], ["Ga", 0.7489, 0.402, 0.3348], ["Ga", 0.8286, 0.6574, 0.9064], ["N", 0.8948, 0.3228, 0.2927], ["O", 0.9623, 0.7101, 0.8198], ["N", 0.0061, 0.2803, 0.7761], ["N", 0.1493, 0.1167, 0.9501]]}, "structure_after_r2scan": {"lattice_angstrom": [[11.459, -0.231, -0.329], [-0.231, 11.946, 0.062], [-0.329, 0.062, 12.072]], "sites_fractional": [["Ga", 0.2768, 0.9393, 0.4066], ["O", 0.7297, 0.0691, 0.8995], ["O", 0.6623, 0.5078, 0.2393], ["O", 0.7659, 0.1323, 0.4373], ["Ga", 0.112, 0.7244, 0.9125], ["Ga", 0.0041, 0.8269, 0.483], ["O", 0.5306, 0.9217, 0.1148], ["Ga", 0.3277, 0.1937, 0.3202], ["Ga", 0.4272, 0.9344, 0.72], ["Ga", 0.6551, 0.1984, 0.8431], ["Ga", 0.8638, 0.278, 0.7173], ["O", 0.3065, 0.3089, 0.4141], ["O", 0.3093, 0.0865, 0.425], ["O", 0.7027, 0.7285, 0.3469], ["La", 0.6549, 0.7922, 0.18], ["Ga", 0.7112, 0.5661, 0.0961], ["Ga", 0.4427, 0.5562, 0.0264], ["O", 0.1711, 0.464, 0.0994], ["Ga", 0.0111, 0.5121, 0.062], ["Ga", 0.8309, 0.5543, 0.5562], ["N", 0.7523, 0.3304, 0.8158], ["Ga", 0.0894, 0.5722, 0.5375], ["O", 0.5867, 0.2167, 0.7006], ["O", 0.9341, 0.3656, 0.062], ["O", 0.1581, 0.5937, 0.8257], ["O", 0.8043, 0.1229, 0.6813], ["O", 0.94, 0.1473, 0.0317], ["La", 0.2902, 0.476, 0.7344], ["O", 0.1395, 0.9187, 0.4748], ["O", 0.3422, 0.024, 0.0803], ["La", 0.4028, 0.8673, 0.9673], ["O", 0.4851, 0.4188, 0.6481], ["O", 0.8481, 0.5002, 0.4143], ["Ga", 0.9087, 0.1922, 0.3941], ["O", 0.6393, 0.8432, 0.5594], ["O", 0.8435, 0.7173, 0.5634], ["O", 0.9564, 0.1049, 0.2797], ["N", 0.3825, 0.8222, 0.4548], ["O", 0.551, 0.2336, 0.9431], ["Ga", 0.0921, 0.9595, 0.9252], ["Ga", 0.6963, 0.1755, 0.573], ["N", 0.9744, 0.5279, 0.6347], ["N", 0.4217, 0.4632, 0.16], ["Ga", 0.0145, 0.171, 0.8983], ["Ga", 0.6473, 0.3793, 0.6802], ["Ga", 0.2655, 0.1139, 0.8174], ["La", 0.3946, 0.2019, 0.5932], ["Ga", 0.5194, 0.9189, 0.4845], ["Ga", 0.0678, 0.6877, 0.2811], ["Ga", 0.7511, 0.804, 0.4644], ["O", 0.4739, 0.0078, 0.5989], ["O", 0.7435, 0.1811, 0.1262], ["O", 0.7297, 0.6655, 0.7762], ["N", 0.2568, 0.5978, 0.5597], ["O", 0.7702, 0.3205, 0.5919], ["Ga", 0.3617, 0.7609, 0.3082], ["O", 0.2062, 0.3287, 0.6175], ["O", 0.5778, 0.6384, 0.0469], ["Ga", 0.9141, 0.81, 0.0959], ["Ga", 0.2871, 0.3697, 0.1385], ["O", 0.6361, 0.2954, 0.3149], ["N", 0.8201, 0.9326, 0.1379], ["O", 0.2003, 0.8546, 0.8872], ["O", 0.0017, 0.8203, 0.236], ["Ga", 0.9792, 0.4561, 0.3289], ["Ga", 0.8218, 0.3986, 0.9429], ["O", 0.3311, 0.2596, 0.7902], ["Ga", 0.6102, 0.1435, 0.3595], ["Ga", 0.5064, 0.5482, 0.2724], ["N", 0.1196, 0.467, 0.4155], ["O", 0.7774, 0.8736, 0.741], ["O", 0.5241, 0.8396, 0.798], ["O", 0.4435, 0.5358, 0.4156], ["Ga", 0.9108, 0.9567, 0.2724], ["O", 0.0947, 0.657, 0.0512], ["Ga", 0.892, 0.7831, 0.6999], ["O", 0.5632, 0.9854, 0.3499], ["Ga", 0.1632, 0.9388, 0.6337], ["Ga", 0.2574, 0.1447, 0.0662], ["N", 0.2334, 0.6535, 0.2794], ["Ga", 0.2714, 0.5499, 0.4064], ["Ga", 0.423, 0.3121, 0.9048], ["O", 0.0207, 0.8551, 0.6359], ["O", 0.2288, 0.2283, 0.1966], ["Ga", 0.4422, 0.9984, 0.208], ["O", 0.6773, 0.516, 0.5866], ["Ga", 0.628, 0.7691, 0.7123], ["Ga", 0.1595, 0.3263, 0.4683], ["O", 0.0406, 0.6885, 0.4339], ["Ga", 0.8179, 0.0122, 0.7864], ["N", 0.92, 0.5234, 0.914], ["Ga", 0.8989, 0.2426, 0.1554], ["O", 0.2919, 0.8474, 0.6702], ["O", 0.7013, 0.4294, 0.0322], ["O", 0.4798, 0.6972, 0.2443], ["O", 0.4185, 0.4665, 0.9001], ["Ga", 0.0031, 0.5511, 0.7846], ["O", 0.5563, 0.186, 0.4911], ["O", 0.0118, 0.8485, 0.9901], ["Ga", 0.52, 0.5453, 0.56], ["O", 0.3465, 0.2761, 0.0321], ["O", 0.971, 0.025, 0.8359], ["O", 0.4646, 0.154, 0.25], ["N", 0.1956, 0.0861, 0.6743], ["Ga", 0.3452, 0.7333, 0.5806], ["O", 0.9861, 0.5612, 0.2157], ["O", 0.3172, 0.9057, 0.2611], ["N", 0.8111, 0.6882, 0.0545], ["Ga", 0.0968, 0.2092, 0.6554], ["O", 0.3906, 0.0225, 0.8351], ["O", 0.3354, 0.6704, 0.0242], ["Ga", 0.2341, 0.6123, 0.1246], ["O", 0.4905, 0.6734, 0.638], ["La", 0.5762, 0.2986, 0.128], ["O", 0.0341, 0.2233, 0.5], ["Ga", 0.797, 0.0604, 0.0491], ["O", 0.8791, 0.9003, 0.4167], ["Ga", 0.7509, 0.4024, 0.3302], ["Ga", 0.8271, 0.6574, 0.9024], ["N", 0.8922, 0.322, 0.2947], ["O", 0.9646, 0.7141, 0.8196], ["N", 0.0156, 0.268, 0.7733], ["N", 0.1631, 0.1087, 0.9389]]}, "run_times": ["r²SCAN and HSE06 on the channel's crystal in our DFT code (8 atoms): 8 s on 16 vCPUs (Intel Xeon).", "melt, quench and vibrations of the glass with PET-MAD, 6 runs (123 atoms): 1,243 to 2,451 s each on 4 vCPUs (AMD EPYC, Intel Xeon).", "r²SCAN relaxation of the glass in our DFT code, 6 runs (123 atoms): 199 to 1,903 s each on 16 vCPUs (AMD EPYC, Intel Xeon).", "levels of the glass in our DFT code, once with HSE06 and twice with dielectric-dependent PBE0, 6 runs (123 atoms): 546 to 1,422 s each on 16 vCPUs (AMD EPYC, Intel Xeon).", "melt and quench of the insulator on the channel with PET-MAD, 10 runs (297 atoms): 758 to 3,439 s each on 16 vCPUs (AMD EPYC, Intel Xeon).", "r²SCAN relaxation of the stack in our DFT code, 10 runs (393 atoms): 201 to 845 s each on 16 vCPUs (AMD EPYC, Intel Xeon)."]}